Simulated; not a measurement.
{"formula": "C8H7IO", "space_group": "Cc", "property": "orbital make-up of the electronic states", "method": {"name": "r²SCAN+rVV10, with Löwdin's projections of the states", "program": "our DFT code", "known_error": "In our tests on 61 crystals, our DFT code and VASP agreed within 0.05 eV on a centre and 1 point on a share nine times in ten, but another choice of orbitals often changes a share by 10 to 60% of itself, and typically moves a centre by 0.1 eV, or by 0.3 for an early metal's d and 0.7 for a metal's p."}, "notes": ["Our DFT code projects the states on free atoms' orbitals, made orthogonal by Löwdin's method, and our own script averages over energy, so counts and shares are approximate.", "A shell's centre is the mean energy of the middle 80% of its filled states, over all its element's atoms, and its marks are the means around their 10% and 90% points. Its count includes its share of the bonds, so a formally empty shell has one too.", "What a shell has below the lowest energy that is counted, as in the 2s bands of N, O and F, is left out, so its count can be short.", "Energies are from the valence-band top, and states are counted down to −12 eV. A shell may have gaps between its marks, so its centre is a mean and needn't be a level. Weight in a distant band can pull a mark far out, and the centre too.", "The shares of the highest filled and the lowest empty state are means over any states that are degenerate with them. Those within 0.3 eV can differ, since a flatter band nearby can outweigh that state.", "The rest of the states lies in shells that aren't named, such as most elements' outer s, or in no orbital, as between the atoms.", "These states are calculated without spin–orbit coupling, which would split I 5p.", "The remaining notes are on the crystal's structure and ground state.", "In a crystal of molecules, the gap in r²SCAN+rVV10 was typically 35 to 45% narrower than by G₀W₀ in our tests.", "With spin–orbit coupling a gap in r²SCAN+rVV10 is usually too narrow, so it needn't be nearer the real one than the gap without."], "structure": {"cell": {"a": 19.18, "b": 6.822, "c": 5.807, "beta": 94.27}, "sites": [["C", "4a", 0, 0.1831, 0], ["C", "4a", 0.0322, 0.3086, 0.3836], ["C", "4a", 0.0508, 0.2417, 0.1697], ["C", "4a", 0.2813, 0.2708, 0.6147], ["C", "4a", 0.3355, 0.2331, 0.8088], ["C", "4a", 0.4102, 0.24, 0.7569], ["C", "4a", 0.43, 0.3057, 0.5432], ["C", "4a", 0.462, 0.1835, 0.9259], ["H", "4a", 0.0148, 0.1299, 0.835], ["H", "4a", 0.0721, 0.3537, 0.515], ["H", "4a", 0.2299, 0.2298, 0.6655], ["H", "4a", 0.2926, 0.1917, 0.4588], ["H", "4a", 0.2807, 0.4276, 0.5728], ["H", "4a", 0.3909, 0.3476, 0.4076], ["H", "4a", 0.4464, 0.1319, 0.0907], ["O", "4a", 0.3193, 0.202, 0.0062], ["I", "4a", 0.156, 0.2317, 0.097]], "relaxed_in": "r²SCAN+rVV10", "starting_structure": "a measured one from the Crystallography Open Database"}, "values": {"filled_shells": {"C 2p": {"electrons_per_atom": 2.8, "centre_eV": -4.65, "lower_mark_eV": -8.9, "upper_mark_eV": -1.1}, "H 1s": {"electrons_per_atom": 0.7, "centre_eV": -5.26, "lower_mark_eV": -9.4, "upper_mark_eV": -3.1}, "O 2p": {"electrons_per_atom": 4.6, "centre_eV": -3.25, "lower_mark_eV": -6.6, "upper_mark_eV": -0.4}, "I 5p": {"electrons_per_atom": 4.9, "centre_eV": -1.27, "lower_mark_eV": -4.0, "upper_mark_eV": -0.2}}, "shares_within_0.3_eV_of_the_valence_band_top_percent": {"I 5p": 64, "C 2p": 26, "O 2p": 9, "the rest": 1}, "shares_within_0.3_eV_of_the_conduction_band_bottom_percent": {"C 2p": 73, "O 2p": 17, "H 1s": 3, "I 5p": 3, "the rest": 4}, "shares_of_the_highest_filled_state_percent": {"I 5p": 65, "C 2p": 28, "O 2p": 6, "the rest": 1}, "shares_of_the_lowest_empty_state_percent": {"C 2p": 72, "O 2p": 17, "H 1s": 5, "I 5p": 2, "the rest": 4}}, "ground_state": {"method": "r²SCAN+rVV10", "program": "our DFT code", "energy_above_hull_meV_per_atom": 192, "magnetic_order": "none"}, "notes_on_the_results": {"notes": ["The remaining notes are on the crystal's structure and ground state.", "Its volume ends 6% smaller than in the measured structure from which it began. The calculation leaves out thermal and zero-point expansion."]}, "run_times": {"this_property": ["Our DFT code, r²SCAN+rVV10 single point with density of states (34 atoms, 80 k-points, 810-point k-mesh for the density of states): 64 s on 16 vCPUs (AMD EPYC)."]}}